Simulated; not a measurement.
{"property": "how strain changes a hop's barrier", "host": "hcp Ru", "formula": "Ru", "defect": "Si on a site of Ru paired with a vacancy of Ru", "symbol": "Si_Ru–v_Ru", "method": "Plane-wave PAW DFT, in a supercell of 96 sites with 4×4×4 k-points, Methfessel–Paxton smearing of 0.2 eV and the defect's own symmetry, at 0 K and without vibrations, dispersion or spin–orbit coupling. The starts are the lowest form and the highest saddle of the lowest path for long-range travel that a search with elastic bands had found in r²SCAN, without strain and with an older build. That path keeps the vacancy within 3.8 Å of the guest. PBEsol relaxed the atoms to 0.005 eV/Å without strain, and to 0.01 at each strain of the series. The saddle, to twice those forces, came from a minimum-mode search on 2×2×2 k-points that tested its curvature and order once but not its ends, and was mostly followed by relaxations across that mode and our own Newton steps along it. r²SCAN and RPBE each moved the atoms again, without strain. Each method has its own lattice and elastic constants, and its cutoff's middle is 390 eV in PBEsol, 450 eV in r²SCAN and 390 eV in RPBE. Each relaxed cell was searched for lower electronic states of that symmetry. A strained one starts from the unstrained structure and magnetic order, so another form may come lower under strain. Dipoles come from the stress less the perfect supercell's, averaged over the defect's own symmetry.", "known_error": "This kind missed its check against measurements. The main methods missed five measured migration volumes, all small and four of them in metals, by 93% of their mean size on average, and one in its sign. PBEsol came within 15% on average of ten activation volumes of diffusion in Cu, Ag, Au and Al, but those are mostly the vacancy's formation. Five interstitials' anisotropies at rest in bcc metals came within 4% on average, though four were measured only as one range. No compound or saddle's anisotropy was checked. The k-mesh suits the barrier and the migration volume, in which its error mostly cancels, but is coarse for each state's own relaxation volume and dipole. ", "definitions": "Strain and stress are positive in tension. The conventional cell's a lies along x and its b in the plane of x and y, and tensors are listed as xx, yy, zz, yz, xz and xy. The elastic dipole is minus the formation energy's slope in the strain, with the atoms' chemical potentials fixed. The relaxation volume is that energy's slope in the pressure, where 1 Å³ is 6.24 meV/GPa. It's the crystal's change of volume at a fixed number of sites. An atom's listed neighbours are only its nearest, and may leave out bonds that are over about a tenth longer. So these volumes and the series leave out the new site that a vacancy's atom may take elsewhere, which its formation volume and enthalpy would include. The barrier is the saddle's energy over the lowest form's, which needn't lie beside it, and leaves out the defect's formation. The migration dipole is the saddle's less the mean over the lowest form's orientations, and a positive migration volume means that pressure raises the barrier. Under biaxial strain the crystal is a film on the named plane with a free face, and under uniaxial stress a bar along the named direction with free sides, both by linear elasticity. Slopes are for the printed orientation under each equivalent plane or direction. The series takes at each sign the one that lowers the energy most, as if the defect could turn, and does so for the form and the saddle separately, so it gives the easiest copy of this hop, which needn't be enough for long-range travel. The barrier's slopes hold only while a strain splits the lowest form's orientations by less than kT.", "notes": ["In this host the slopes under biaxial strain or uniaxial stress may depend on the k-mesh. In three of eight repeats on a finer k-mesh in non-cubic metals, a single defect's slope under biaxial strain or uniaxial stress moved by 12 to 17%, while its volume held.", "Another form lay within 0.15 eV of the lowest, and could fall below it under strain.", "Another path's top lay within 0.15 eV of this saddle, and could come lower under strain."], "host_crystal": {"space_group": "P6_3/mmc", "a_b_c_Å": {"PBEsol": [2.691, 2.691, 4.247], "r²SCAN": [2.704, 2.704, 4.262], "RPBE": [2.734, 2.734, 4.312]}, "volume_per_atom_Å3": {"PBEsol": 13.32, "r²SCAN": 13.49, "RPBE": 13.96}, "bulk_modulus_GPa": {"PBEsol": 347, "r²SCAN": 338, "RPBE": 296}, "elastic_constants_in_PBEsol_GPa": {"C11": 630, "C12": 203, "C13": 189, "C33": 711, "C44": 209, "C66": 214}}, "lowest_form": {"structure_in_PBEsol": {"point_group_within_0.04_Å": "m", "in_words": "One Si has 11 Ru at 2.60 to 2.72 Å, and lies on a site of Ru, which in the perfect crystal has 12 neighbours at a mean 2.66 Å. A site of Ru, which in the perfect crystal has 12 neighbours at a mean 2.66 Å, is empty, with 11 Ru at 2.59 to 2.69 Å and 1 Si at 2.60 Å from its middle.", "nearest_atoms_Å": ["Si -0.67 0.38 -1.05", "Ru -0.67 1.91 1.05", "Ru 0.66 -1.90 -1.05", "Ru 1.97 0.38 -1.05", "Ru -1.99 -0.38 1.05", "Ru 0.67 -1.91 3.16", "Ru 1.99 0.37 3.16", "Ru -0.65 0.38 3.17", "Ru -0.68 1.94 -3.20", "Ru -2.02 -0.38 -3.20", "Ru 0.66 -0.38 -3.22", "Ru 2.01 -2.71 1.05", "Ru 3.35 -0.39 1.05", "Ru 0.68 2.72 -1.06", "Ru 2.02 1.94 1.05", "Ru -2.02 -1.95 -1.06", "Ru -0.67 -2.72 1.05", "Ru -2.04 2.73 -1.07", "Ru -3.39 0.41 -1.07"]}, "Bader_charges_and_volumes_in_PBEsol": "Si +0.41 e and 12.0 Å³", "elastic_dipole_eV": {"PBEsol": [-12.0, -11.2, -8.0, -0.8, 1.3, 0.7], "r²SCAN": [-12.0, -11.2, -8.1, -0.8, 1.5, 0.7], "RPBE": [-10.7, -9.9, -6.9, -0.8, 1.3, 0.6]}, "relaxation_volume_Å3": {"PBEsol": -4.9, "r²SCAN": -5.0, "RPBE": -5.0}}, "saddle": {"structure_in_PBEsol": {"point_group_within_0.04_Å": "m", "in_words": "One Si has 8 Ru at 2.33 to 2.65 Å, and lies 0.24 Å from a site of Ru, which in the perfect crystal has 12 neighbours at a mean 2.66 Å. One Ru lies between the sites, with 1 Si at 2.33 Å and 3 Ru at 2.44 to 2.56 Å. A site of Ru, which in the perfect crystal has 12 neighbours at a mean 2.66 Å, is empty, with 10 Ru at 2.54 to 2.85 Å and 1 Si at 2.83 Å from its middle. A second has the same distances.", "nearest_atoms_Å": ["Si -0.61 -0.35 -1.68", "Ru 0.26 0.15 0.41", "Ru 2.36 1.36 0.63", "Ru -1.86 -1.08 -3.66", "Ru -1.89 -1.09 0.68", "Ru 0.86 -1.05 -3.63", "Ru -0.48 1.27 -3.63", "Ru -1.78 2.01 -1.44", "Ru 0.85 -2.55 -1.44", "Ru 2.14 -0.29 2.69", "Ru 0.82 2.00 2.69", "Ru -0.51 -0.30 2.82", "Ru -3.20 -0.28 -1.48", "Ru -1.84 -2.63 -1.48", "Ru 2.20 -0.25 -1.45", "Ru 0.88 2.03 -1.45", "Ru -1.81 2.04 2.76", "Ru 0.86 -2.59 2.76", "Ru -3.17 1.27 0.64", "Ru -0.48 -3.38 0.64"]}, "Bader_charges_and_volumes_in_PBEsol": "Si +0.65 e and 10.2 Å³; Ru -0.19 e and 16.8 Å³", "elastic_dipole_eV": {"PBEsol": [-3.3, -10.2, -5.7, -1.4, -2.4, 6.0], "r²SCAN": [-3.2, -9.7, -5.5, -1.4, -2.4, 5.6], "RPBE": [-2.5, -8.7, -4.5, -1.3, -2.3, 5.4]}, "relaxation_volume_Å3": {"PBEsol": -3.0, "r²SCAN": -2.9, "RPBE": -2.9}}, "hop": {"largest_moves_between_its_ends": "Ru by (1.3, -2.3, 0.0) Å", "barrier_eV": {"PBEsol": 1.86, "r²SCAN": 1.77, "RPBE": 1.62}, "migration_dipole_eV": {"PBEsol": [8.3, 1.4, 2.3, -1.4, -2.4, 6.0], "r²SCAN": [8.4, 1.9, 2.6, -1.4, -2.4, 5.6], "RPBE": [7.8, 1.6, 2.4, -1.3, -2.3, 5.4]}, "migration_volume_Å3": {"PBEsol": 1.9, "r²SCAN": 2.1, "RPBE": 2.2}, "slopes_of_the_barrier": {"meV_per_%_of_biaxial_strain": {"(0 0 1)": {"PBEsol": -85, "r²SCAN": -89, "RPBE": -81}}, "meV_per_%_of_strain_under_uniaxial_stress": {"[1 0 0], [1 1 0]": {"PBEsol": -75, "r²SCAN": -74, "RPBE": -69}, "[0 1 0]": {"PBEsol": 56, "r²SCAN": 49, "RPBE": 47}}}, "classical_rates_with_an_assumed_prefactor_of_1e13_per_s": {"at_400_°C": {"log10_of_hops_per_s": {"PBEsol": -0.9, "r²SCAN": -0.2, "RPBE": 0.9}, "factor_at_1_GPa_of_pressure": {"PBEsol": 0.82, "r²SCAN": 0.8, "RPBE": 0.79}, "range_of_the_methods_in_decades": 1.8}}}, "agreement_of_the_methods": "Each of the defect's volumes and slopes has 3 methods. Of the 6 that aren't close to zero, they agree on every sign, and their range is a median 8% of the largest size.", "series_in_PBEsol": {"hydrostatic_pressure": {"volume_change_%": [-1.5, 0.0, 1.5], "pressure_GPa": [5.41, 0.0, -5.01], "lowest_form": {"mean_distance_from_Si_to_its_11_nearest_Ru_Å": [2.645, 2.661, 2.677], "mean_distance_from_an_empty_site_of_Ru_to_its_neighbours_Å": [2.622, 2.64, 2.658]}, "saddle": {"mean_distance_from_Si_to_its_6_nearest_Ru_Å": [2.497, 2.509, 2.521], "mean_distance_from_an_empty_site_of_Ru_to_its_neighbours_less_any_that_has_left_its_site_Å": [2.668, 2.684, 2.701]}, "barrier_eV": [1.922, 1.861, 1.8]}, "biaxial_strain_on_(0 0 1)": {"strain_%": [-2.0, -1.0, 0.0, 1.0, 2.0], "stress_GPa": [-16.55, -7.79, 0.0, 6.87, 12.88], "volume_change_per_unit_strain": 1.47, "lowest_form": {"mean_distance_from_Si_to_its_11_nearest_Ru_Å": [2.63, 2.645, 2.661, 2.677, 2.694], "mean_distance_from_an_empty_site_of_Ru_to_its_neighbours_Å": [2.609, 2.624, 2.64, 2.655, 2.671]}, "saddle": {"mean_distance_from_Si_to_its_6_nearest_Ru_Å": [2.49, 2.5, 2.509, 2.517, 2.525], "mean_distance_from_an_empty_site_of_Ru_to_its_neighbours_less_any_that_has_left_its_site_Å": [2.658, 2.671, 2.684, 2.698, 2.712]}, "barrier_eV": [2.007, 1.94, 1.861, 1.771, 1.671]}, "uniaxial_stress_along_[1 0 0]_unless_another_is_named": {"strain_%": [-1.0, 0.0, 1.0], "stress_GPa": [-5.65, 0.0, 5.15], "volume_change_per_unit_strain": 0.54, "lowest_form": {"direction": ["[1 0 0]", null, "[1 1 0]"], "mean_distance_from_Si_to_its_11_nearest_Ru_Å": [2.654, 2.661, 2.665], "mean_distance_from_an_empty_site_of_Ru_to_its_neighbours_Å": [2.634, 2.64, 2.645]}, "saddle": {"direction": ["[0 1 0]", null, "[1 0 0]"], "mean_distance_from_Si_to_its_6_nearest_Ru_Å": [2.508, 2.509, 2.513], "mean_distance_from_an_empty_site_of_Ru_to_its_neighbours_less_any_that_has_left_its_site_Å": [2.681, 2.684, 2.69]}, "barrier_eV": [1.807, 1.861, 1.796]}}, "run_times": ["PBEsol relaxation and search for lower states of the perfect supercell, in the DFT code (96 atoms): 56 s on 32 vCPUs (AMD EPYC).", "PBEsol relaxation and search for lower states, in the DFT code (95 atoms): 248 s on 32 vCPUs (AMD EPYC).", "PBEsol relaxations and searches for lower states under strain of the perfect supercell, in the DFT code, 5 runs (96 atoms): 111 to 219 s each on 32 vCPUs (AMD EPYC).", "PBEsol relaxations and searches for lower states under strain, in the DFT code, 3 runs (95 atoms): 530 to 1,098 s each on 32 vCPUs (AMD EPYC).", "PBEsol saddle search, in the DFT code (95 atoms): 205 s on 32 vCPUs (AMD EPYC).", "PBEsol saddle search and search for lower states, in the DFT code (95 atoms): 308 s on 32 vCPUs (AMD EPYC).", "PBEsol saddle searches and searches for lower states under strain, in the DFT code, 3 runs (95 atoms): 633 to 1,064 s each on 32 vCPUs (AMD EPYC).", "r²SCAN relaxation and search for lower states of the perfect supercell, in the DFT code (96 atoms): 87 s on 32 vCPUs (AMD EPYC).", "r²SCAN relaxation and search for lower states, in the DFT code (95 atoms): 504 s on 32 vCPUs (AMD EPYC).", "r²SCAN saddle search and search for lower states, in the DFT code (95 atoms): 501 s on 32 vCPUs (AMD EPYC).", "RPBE relaxation and search for lower states of the perfect supercell, in the DFT code (96 atoms): 60 s on 32 vCPUs (AMD EPYC).", "RPBE relaxation and search for lower states, in the DFT code (95 atoms): 289 s on 32 vCPUs (AMD EPYC).", "RPBE saddle search and search for lower states, in the DFT code (95 atoms): 319 s on 32 vCPUs (AMD EPYC)."]}